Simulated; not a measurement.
{"formula": "LiTaO3", "space_group": "R3c", "property": "sound speeds, the Debye temperature, and rough estimates of the thermal conductivity", "method": {"name": "Christoffel's equation for sound, starting from the crystal as relaxed in PBE+D3", "program": "dft", "run_in": "PBE+D3", "by_quantity": ["Debye temperature, longitudinal speed of sound, transverse speed of sound: PBE+D3, from the elastic constants"], "in_general": "The elastic constants, from strained cells in the ground state's own method, give the speeds and the Debye temperature. Cahill's model gives the conductivity of a glass, and Slack's formula a rough one for the crystal, with no scattering calculated and the anharmonicity guessed from Poisson's ratio. In our test on 51 measured crystals, with r²SCAN's elastic constants, Slack's was typically off by a factor of 2.6, either way. The ground state's own program gives the stresses. Our own scripts fit the elastic constants to them, and apply the published formulas."}, "values": {"longitudinal_sound_speed_of_a_polycrystal_in_km/s": 5.78, "shear_sound_speed_of_a_polycrystal_in_km/s": 3.44, "Debye_mean_of_the_sound_speeds_in_km/s": 3.8, "highest_sound_speed_in_any_direction_in_km/s": 6.02, "lowest_sound_speed_in_any_direction_in_km/s": 3.32, "acoustic_impedance_of_a_polycrystal_in_MRayl": 42.9, "Debye_temperature_from_the_elastic_constants_in_K": 516, "least_lattice_thermal_conductivity_at_300_K_by_Cahill's_model_in_W/(m_K)": 1.24, "lattice_thermal_conductivity_at_300_K_by_Slack's_formula_in_W/(m_K)": 17.1}, "structure": {"cell": {"a": 5.139, "c": 13.83}, "sites": [["Li", "6a", 0, 0, 0], ["Ta", "6a", 0, 0, 0.2174], ["O", "18b", 0.0444, 0.3438, 0.2866]], "relaxed_in": "PBE+D3", "starting_structure": "a measured one from the Crystallography Open Database"}, "notes_on_the_results": {"notes": ["Sound, from the elastic constants by the DFT code's PBE+D3: in a polycrystal 5.78 km/s lengthwise and 3.44 in shear, from a bulk modulus of 131 GPa, a shear modulus of 87.7 GPa and a density of 7.43 g/cm³. Its acoustic impedance is 42.9 MRayl.", "The three waves' speeds in km/s are 5.61, 3.61 and 3.32 along a; 6.02, 3.49 and 3.49 along c. Over all directions they range from 3.32 to 6.02.", "Debye temperature: 516 K, from a mean speed of 3.80 km/s, which is over the single crystal's directions and weights the slowest waves most.", "Cahill's model gives 1.24 W/(m K) at 300 K for the conductivity that its lattice would have as a glass, which is roughly the least that it could have.", "Slack's formula gives 17 W/(m K) at 300 K, for 10 atoms in the primitive cell and a Grüneisen parameter of 1.39, which is only guessed from Poisson's ratio, 0.23. No scattering of phonons was calculated."]}, "run_times": {"this_calculation": ["PBE+D3 relaxation in a fixed cell for the elastic constants, 5 runs (10 atoms, 6×6×6 k-mesh): from 6 s (3 steps) to 22 s (7 steps) on 4 vCPUs (AMD EPYC), summing to 79 s."]}}